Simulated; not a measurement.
{"fragment": "H", "formula": "H", "covered_by": "tmm*, 4 in the cell, or 3.0 a nm²", "abbreviations": {"tmm": "trimethylenemethane, C4H6"}, "face": "Ru(10-15)", "about": "Part of a network of reactions for the thermal atomic layer deposition of Ru on itself. The slab was cut from the crystal at rev-vdW-DF2's lattice (a = 2.711, c = 4.276 Å), and is 7.2 Å thick, with its lowest 50% of atoms held. It has narrow (0001) terraces, between steps of both close-packed sorts. In rev-vdW-DF2's tests of this slab with Cl, CO and an adatom, a finer k-mesh than the energies' moved an energy of adsorption by up to 0.01 eV (0.6%), a wider cell (where the site was the same) by 0.01 eV (0.6%), and more held layers by 0.13 eV (7.0%), where the percentages are of those energies' mean size.", "method": "Plane-wave PAW DFT in our DFT code. rev-vdW-DF2 made the structures and vibrations, from starts that learned potentials proposed, and r²SCAN+rVV10, optB88-vdW and RPBE are single points on those structures. optB88-vdW is close kin to rev-vdW-DF2, so their agreement shows little. RPBE has no dispersion, so it binds large fragments too weakly, to the slab and to each other. A star marks what is adsorbed. Energies are electronic, with no zero-point energy unless they say so. PET-MAD ran with D3 dispersion. The slab is Ru80, with its lowest 40 atoms held, in a cell of 1.35 nm² by 22.5 Å, with a dipole correction. Its k-mesh is 2×2 shifted for structures and 3×3 for energies, which are extrapolated from a Gaussian smearing of 0.2 eV. Each energy had a search for lower electronic states. rev-vdW-DF2's also tested for a magnet, and the other methods have spin only where it found one. In a bond or a structure the slab's atoms are marked (s) and the layer's (l), and z is from the slab's highest atom under the layer alone. Atoms count as bonded within 1.22 times the sum of their covalent radii plus 0.1 Å, and hollows of different stacking aren't told apart. Wavenumbers are with the slab held still, so by the reduced mass the stretch of a bond to one of its atoms is too low, by up to about half where that atom is much the lighter. The layer is held still too, so the stretch of a heavy atom's bond to one of its light atoms can be several times too low. The layer's copies are spectators, and whatever the equation names is added to them. Every structure has that same count, which stay whole on the slab but are arranged anew, and its energy is taken against the layer alone, as its own search arranged it, which needn't be the lowest way. What is added can squeeze the spectators into the rest of a small cell, which can cost more than on a wide face at this coverage. Only a metal atom that is added, bare or in a complex, may bond to spectators, and not if one of its ligands is their like. Any other bond to one counts as another species, and so as another step. Whether such a layer would form, or last at a process's temperature, isn't tested here.", "the_layer_alone_in_rev-vdW-DF2": {"copies_by_their_bonds": {"C to 1 Ru (×3)": 2, "C to 1 Ru (×4)": 2}}, "known_errors": ["Against 9 binding energies of H, O and small molecules on Ru, Rh and Ir, derived from measurements, the mean absolute error was 0.33 eV (29% of the mean size) in rev-vdW-DF2, 0.49 (43%) in r²SCAN+rVV10, 0.33 (29%) in optB88-vdW and 0.29 (25%) in RPBE. In rev-vdW-DF2, all of them were too strong. RPBE's error is mostly that of NH₃ and two alkanes, which it binds too weakly or not at all. In rev-vdW-DF2, 7 differences between them of over 0.2 eV (0.61 on average) were 25% off, and 100% had the right sign. So rev-vdW-DF2 missed our pass mark (0.2 eV and 25%, with differences under 50% off and 85% right in sign). Trends between faces are barely tested. No measured case had a halogen, a precursor or a large ligand, or was on Mo or a compound.", "That check is of clean faces. Among spectators only two values were checked, water's binding among O on Ru and CO's barrier to burning among O on Rh (with 0.44 of a layer, against the measured 0.5), and the mean absolute error was 0.18 eV (20% of the mean size) in rev-vdW-DF2, 0.33 (37%) in r²SCAN+rVV10, 0.18 (21%) in optB88-vdW and 0.27 (30%) in RPBE. These are too few for a pass.", "A lower arrangement may exist. A fragment that is no step's reactant has seldom had such a start.", "Of 161 random states and tops on covered faces, a search twice as long from another seed found one lower by over 0.1 eV for 29 (18%), by 1.12 eV at most, and only a higher one for 25. It found one for 1 of the 2 that had none.", "In 14 random cases with no spin in the narrower cells, VASP's r²SCAN+rVV10 gave the saddles' heights over their two ends within 0.008 eV of this program's on average (1.0% of their mean size), and 0.04 eV at worst."], "search": "The learned potential PET-MAD relaxed 64 starts, and then 32 changes to the lowest. Some were set aside, as it bonded to a spectator (3 starts); a spectator broke up (3 starts). Another learned potential relaxed the lowest again. DFT relaxed 5 of the proposed structures.", "reaction": "0.5 H2(g) → H*", "its_energy_eV": {"covered": {"rev-vdW-DF2": -0.48, "r²SCAN+rVV10": -0.54, "optB88-vdW": -0.46, "RPBE": -0.3, "range": "0.24 eV, 54% of their mean size (0.08 eV without RPBE)", "signs": "agree"}, "clean": {"rev-vdW-DF2": -0.64, "r²SCAN+rVV10": -0.76, "optB88-vdW": -0.61, "RPBE": -0.53}}, "rise_from_the_clean_face_eV": {"rev-vdW-DF2": 0.16, "r²SCAN+rVV10": 0.22, "optB88-vdW": 0.15, "RPBE": 0.23, "range": "0.08 eV, 42% of their mean size (0.07 eV without RPBE)", "signs": "agree"}, "in_rev-vdW-DF2": {"bonded": "H to 3 Ru", "bonded_on_the_clean_face": "H to 2 Ru", "bonds_to_the_slab_Å": {"H1–Ru(s)": [1.88, 1.89, 1.92]}, "bader_charge_e": -0.26, "work_function_eV": {"the_layer_alone": 4.15, "with_it": 4.18}, "wavenumbers_cm-1": "756 854 1130", "to_the_nearest_spectators_Å": ["H1–H(l) 2.28", "H1–C(l) 3.32", "H1–H(l) 3.48"], "structure_Å": "H1 0.00 0.00 -0.10; Ru(s) 1.14 0.14 -1.59; Ru(s) -1.24 1.22 -0.83; Ru(s) -0.97 -1.49 -0.83; H(l) 1.42 0.21 1.67; C(l) -2.41 -0.64 2.11; H(l) -1.89 1.93 2.09"}, "run_times": ["a search for a fragment's layers with the learned potential PET-MAD (160 atoms): 4,257 s on 16 vCPUs (AMD EPYC).", "anneals by molecular dynamics, and relaxations with a learned potential, and not DFT (120 atoms): 92 s on one shared H100.", "relaxations with a learned potential, and not DFT, 2 runs (120 to 121 atoms): 2 s each on one shared H100.", "rev-vdW-DF2 relaxation of a slab in our DFT code, 10 runs (120 to 121 atoms): 183 to 642 s each on 16 vCPUs (AMD EPYC, Intel Xeon).", "rev-vdW-DF2 single point on a slab in our DFT code, with a search for lower electronic states, 5 runs (120 to 121 atoms): 48 to 640 s each on 16 vCPUs (AMD EPYC, Intel Xeon).", "a search for a fragment's poses with the learned potential PET-MAD (81 atoms): 66 s on 16 vCPUs (AMD EPYC).", "a search for a fragment's poses among spectators with the learned potential PET-MAD (121 atoms): 829 s on 16 vCPUs (Intel Xeon).", "r²SCAN+rVV10 single point on a slab in our DFT code, with a search for lower electronic states, 2 runs (120 to 121 atoms): 327 to 434 s each on 16 vCPUs (Intel Xeon).", "optB88-vdW single point on a slab in our DFT code, with a search for lower electronic states, 2 runs (120 to 121 atoms): 219 to 277 s each on 16 vCPUs (Intel Xeon).", "RPBE single point on a slab in our DFT code, with a search for lower electronic states, 2 runs (120 to 121 atoms): 63 to 123 s each on 16 vCPUs (AMD EPYC, Intel Xeon).", "rev-vdW-DF2 force constants of an adsorbate by finite differences in our DFT code (121 atoms): 182 s on 16 vCPUs (AMD EPYC)."]}